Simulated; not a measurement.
{"formula": "V12AlSn3", "space_group": "Pmmm", "property": "relaxed structure and formation energy", "method": {"name": "r²SCAN", "program": "dft", "known_error": "On magnetic metals in our tests, it missed measured formation enthalpies by 0.08 eV per atom and volumes by 2% on average. Its competing phases and elements may have used any of our builds. Put on one zero, their energies agreed within 0.13 meV per atom in nine of ten, but about one magnetic run in fifty ended in another state."}, "notes": ["A learned potential took the relaxation's first steps, and DFT finished it. No distortion of lower symmetry was looked for, except any that an order of spins or orbitals brings, so the crystal may be unstable against one.", "The values with spin–orbit coupling rest on a further run, with no atom moved and the spins started along c. All the others leave it out.", "The hull is built from a list of measured and predicted phases of these elements, in the same method. Most of those were relaxed by a learned potential and then loosely by DFT, which in a few left the potential's cell as it was.", "In our tests the cohesive energies of 22 transition metals missed by 0.4 eV per atom on average, and a compound carries its elements' errors in proportion.", "The states at the Fermi level are averaged over about 0.1 eV.", "A label such as V1 counts that element's sites, in the structure's order.", "The formation energy is relative to bcc V, fcc Al and grey Sn.", "Our list of phases has no other structure of this formula, so none was compared.", "The relaxed crystal is itself among the listed phases, one from the Materials Project.", "r²SCAN puts grey tin, the reference for Sn, about 0.1 eV per atom too far below white tin, the metal (against the real difference in Mehl et al., arXiv:2010.07168). So a metal's formation energy can be about 0.1 eV too high for each Sn atom, as our fit to measured intermetallics also finds, with a wide scatter. That changes its energy above the hull only where elemental Sn is a competing phase.", "r²SCAN can give a metal moments that are too large, or that the real one lacks, and can choose the wrong order."], "caution": "Some of these results are doubtful; see the notes after them.", "structure": {"cell": {"a": 4.977, "b": 4.968, "c": 9.978}, "sites": [["V", "2i", 0.2599, 0, 0], ["V", "2j", 0.2477, 0, 0.5], ["V", "2r", 0, 0.5, 0.1202], ["V", "2r", 0, 0.5, 0.375], ["V", "4v", 0.5, 0.2531, 0.2424], ["Al", "1f", 0.5, 0.5, 0], ["Sn", "1h", 0.5, 0.5, 0.5], ["Sn", "2q", 0, 0, 0.2489]], "relaxed_in": "r²SCAN", "before_relaxation": {"source": "a calculated one from the Materials Project", "space_group": "Pmmm", "cell": {"a": 4.902, "b": 4.902, "c": 9.816}, "sites": [["V", "2i", 0.2674, 0, 0], ["V", "2j", 0.2449, 0, 0.5], ["V", "2r", 0, 0.5, 0.1177], ["V", "2r", 0, 0.5, 0.374], ["V", "4v", 0.5, 0.2579, 0.2416], ["Al", "1f", 0.5, 0.5, 0], ["Sn", "1h", 0.5, 0.5, 0.5], ["Sn", "2q", 0, 0, 0.2483]]}}, "values": {"formation_energy_eV_per_atom": -0.147, "energy_above_hull_meV_per_atom": 33, "cohesive_energy_eV_per_atom": 4.49, "band_gap_eV": 0.0, "states_at_fermi_level_per_eV_per_atom": 0.64, "unenhanced_sommerfeld_coefficient_mJ_per_K2_per_mol_of_atoms": 1.52, "density_g_per_cm3": 6.69, "volume_Å3_per_atom": 15.42, "magnetic_order": "antiferromagnetic", "kind_of_order_is_decided_in_this_method": true, "net_moment_μB_per_formula_unit": 0.0, "formation_energy_with_spin_orbit_eV_per_atom": -0.147, "band_gap_with_spin_orbit_eV": 0.0, "states_at_fermi_level_with_spin_orbit_per_eV_per_atom": 0.65, "dimensions_of_bonding": 3, "is_polar": false, "nearest_neighbours_Å": {"V–V": 2.39, "V–Al": 2.71, "V–Sn": 2.78}, "neighbours": {"V1 and V3": "10 V (2 at 2.39 to 2.59 and 8 at 2.98 to 3.05 Å), 2 Al at 2.76 Å and 2 Sn at 2.80 Å", "V2 and V4": "10 V (2 at 2.47 to 2.54 and 8 at 3.04 to 3.13 Å) and 4 Sn at 2.78 to 2.79 Å", "V5": "10 V (2 at 2.45 to 2.51 and 8 at 2.98 to 3.13 Å), 1 Al at 2.71 Å and 3 Sn (2 at 2.79 and 1 at 2.85 Å)", "Al": "12 V (4 at 2.71 and 8 at 2.76 Å) [icosahedron]", "Sn1 and Sn2": "12 V at 2.78 to 2.85 Å [icosahedron]"}, "lowest_mixture_of_other_formulas": [{"formula": "V3Sn", "space_group": "Pm-3n", "share_of_atoms": 0.75, "formation_energy_eV_per_atom": -0.147, "structure_is_from": "the Materials Project"}, {"formula": "V3Al", "space_group": "Fm-3m", "share_of_atoms": 0.25, "formation_energy_eV_per_atom": -0.278, "structure_is_from": "our own calculations"}], "energy_above_that_mixture_meV_per_atom": 33}, "notes_on_the_results": {"notes": ["In its magnetic order, a distortion strains the crystal by up to 0.2% and shifts atoms by up to 0.07 Å, which is averaged out in the structure that is given."]}, "run_times": {"relaxation_and_ground_state": ["The learned potential PET-OMat, first guess at the structure, which DFT may not use (16 atoms): 12 s on 4 vCPUs (AMD EPYC).", "r²SCAN single point, 2 runs (16 atoms): 32 s (180 k-points, light settings) and 45 s (48 k-points, spin-polarised) on 4 vCPUs (Intel Xeon).", "r²SCAN single point, 69 runs (spin-polarised): from 10 s (16 atoms, 180 k-points, light settings) to 3.5 min (16 atoms, 360 k-points) on 16 vCPUs, summing to 40 min.", "r²SCAN relaxation, 6 runs (spin-polarised): from 26 s (16 atoms, 180 k-points, 6 steps) to 2.4 min (32 atoms, 90 k-points, 8 steps) on 16 vCPUs, summing to 7.2 min.", "r²SCAN single point (16 atoms, 48 k-points, spin-polarised): 2.0 min on 4 vCPUs (Intel Xeon).", "r²SCAN single point with band energies (16 atoms, 360 k-points, bands at 478 k-points, spin-polarised): 2.1 min on 16 vCPUs (AMD EPYC).", "r²SCAN single point with density of states (16 atoms, 64 k-points, 512-point k-mesh for the density of states, spin-polarised): 39 s on 16 vCPUs (AMD EPYC).", "r²SCAN+SOC single point with density of states (16 atoms, 64 k-points, 512-point k-mesh for the density of states): 3.9 min on 16 vCPUs (AMD EPYC).", "Together these used 15 vCPU-hours."]}}